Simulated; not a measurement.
{"formula": "Ti3O", "space_group": "Cmmm", "property": "relaxed structure and formation energy", "method": {"name": "r²SCAN", "program": "dft", "known_error": "On compounds other than oxides and halides in our tests, it missed measured formation enthalpies by 0.06 eV per atom and volumes by 1.6% on average. Its competing phases and elements may have used any of our builds. Put on one zero, their energies agreed within 0.13 meV per atom in nine of ten, but about one magnetic run in fifty ended in another state."}, "notes": ["A learned potential took the relaxation's first steps, and DFT finished it. No distortion of lower symmetry was looked for, except any that an order of spins or orbitals brings, so the crystal may be unstable against one.", "The hull is built from a list of measured and predicted phases of these elements, in the same method. Most of those were relaxed by a learned potential and then loosely by DFT, which in a few left the potential's cell as it was.", "In our tests the cohesive energies of 22 transition metals missed by 0.4 eV per atom on average, and a compound carries its elements' errors in proportion.", "The states at the Fermi level are averaged over about 0.1 eV.", "A label such as Ti1 counts that element's sites, in the structure's order.", "The formation energy is relative to ω-Ti (lower in r²SCAN than its usual form) and O₂ molecules."], "structure": {"cell": {"a": 4.446, "b": 8.257, "c": 2.909}, "sites": [["Ti", "2a", 0, 0, 0], ["Ti", "4j", 0, 0.3267, 0.5], ["O", "2b", 0.5, 0, 0]], "relaxed_in": "r²SCAN", "before_relaxation": {"source": "a calculated one from the Open Quantum Materials Database", "space_group": "Cmmm", "cell": {"a": 4.391, "b": 8.272, "c": 2.918}, "sites": [["Ti", "2a", 0, 0, 0], ["Ti", "4j", 0, 0.3244, 0.5], ["O", "2b", 0.5, 0, 0]]}}, "values": {"formation_energy_eV_per_atom": -1.531, "energy_above_hull_meV_per_atom": 0, "cohesive_energy_eV_per_atom": 5.75, "band_gap_eV": 0.0, "states_at_fermi_level_per_eV_per_atom": 0.51, "unenhanced_sommerfeld_coefficient_mJ_per_K2_per_mol_of_atoms": 1.2, "density_g_per_cm3": 4.96, "volume_Å3_per_atom": 13.35, "magnetic_order": "none", "dimensions_of_bonding": 3, "is_polar": false, "nearest_neighbours_Å": {"Ti–O": 2.04}, "neighbours": {"Ti1": "2 O at 2.22 Å (180° apart) and 14 Ti (2 at 2.91, 8 at 3.02 and 4 at 3.06 Å)", "Ti2": "2 O at 2.04 Å (91° apart) and 11 Ti at 2.56 to 3.06 Å", "O": "6 Ti (4 at 2.04 and 2 at 2.22 Å) [OTi₆ octahedron]"}, "lowest_mixture_of_other_formulas": [{"formula": "Ti4O", "space_group": "R-3", "share_of_atoms": 0.625, "formation_energy_eV_per_atom": -1.223, "structure_is_by_analogy": true}, {"formula": "Ti2O", "space_group": "Pnnm", "share_of_atoms": 0.375, "formation_energy_eV_per_atom": -1.986, "structure_is_by_analogy": true}], "energy_above_that_mixture_meV_per_atom": -22}, "measured": ["Measured on Ti3O (P-31c): volume 13.72 Å³/atom (diffraction)."], "notes_on_the_results": {"notes": ["Another structure of this formula, one from our own calculations in space group R-3, lies 4 meV per atom above the crystal, which counts as a tie, and has nearly the same volume.", "Another structure of this formula, a measured one (COD 1529954) in space group P-31c, lies 6 meV per atom above the crystal.", "The relaxed crystal is itself among the listed phases, one from our own calculations.", "No lower state came from starting with parallel or opposed spins."]}, "run_times": {"relaxation_and_ground_state": ["The learned potential PET-MAD, first guess at the structure, which DFT may not use (4 atoms): 12 s on 4 vCPUs (AMD EPYC).", "r²SCAN single point, 11 runs: from 5 s (4 atoms, 640 k-points, light settings) to 17 s (8 atoms, 320 k-points, spin-polarised, light settings) on 4 vCPUs (AMD EPYC), summing to 1.7 min.", "r²SCAN relaxation (4 atoms, 720 k-points, 6 steps): 11 s on 4 vCPUs (AMD EPYC).", "r²SCAN relaxation (4 atoms, 3,840 k-points, 6 steps): 15 s on 16 vCPUs (AMD EPYC).", "r²SCAN single point with band energies (4 atoms, 880 k-points, bands at 591 k-points): 14 s on 4 vCPUs (AMD EPYC).", "Together these used 13 vCPU-minutes."]}}